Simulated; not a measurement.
{"formula": "TlInTe2", "space_group": "I4/mcm", "property": "sound speeds, the Debye temperature, and rough estimates of the thermal conductivity", "method": {"name": "Christoffel's equation for sound, starting from the crystal as relaxed in r²SCAN", "program": "dft", "run_in": "r²SCAN", "by_quantity": ["Debye temperature, longitudinal speed of sound, transverse speed of sound: r²SCAN, from the elastic constants"], "in_general": "The elastic constants, from strained cells in the ground state's own method, give the speeds and the Debye temperature. Cahill's model gives the conductivity of a glass, and Slack's formula a rough one for the crystal, with no scattering calculated and the anharmonicity guessed from Poisson's ratio. In our test on 51 measured crystals, with r²SCAN's elastic constants, Slack's was typically off by a factor of 2.6, either way. The ground state's own program gives the stresses. Our own scripts fit the elastic constants to them, and apply the published formulas."}, "structure": {"cell": {"a": 8.657, "c": 7.278}, "sites": [["Tl", "4a", 0, 0, 0.25], ["In", "4b", 0, 0.5, 0.25], ["Te", "8h", 0.1772, 0.6772, 0]], "relaxed_in": "r²SCAN", "starting_structure": "a measured one from the Crystallography Open Database"}, "values": {"longitudinal_sound_speed_of_a_polycrystal_in_km/s": 2.42, "shear_sound_speed_of_a_polycrystal_in_km/s": 1.37, "Debye_mean_of_the_sound_speeds_in_km/s": 1.51, "highest_sound_speed_in_any_direction_in_km/s": 2.92, "lowest_sound_speed_in_any_direction_in_km/s": 1.15, "acoustic_impedance_of_a_polycrystal_in_MRayl": 16.9, "Debye_temperature_from_the_elastic_constants_in_K": 139, "least_lattice_thermal_conductivity_at_300_K_by_Cahill's_model_in_W/(m_K)": 0.27, "lattice_thermal_conductivity_at_300_K_by_Slack's_formula_in_W/(m_K)": 1.4}, "notes_on_the_results": {"notes": ["Sound, from the elastic constants by the DFT code's r²SCAN: in a polycrystal 2.42 km/s lengthwise and 1.37 in shear, from a bulk modulus of 23.3 GPa, a shear modulus of 13.2 GPa and a density of 6.99 g/cm³. Its acoustic impedance is 16.9 MRayl.", "The three waves' speeds in km/s are 2.22, 1.38 and 1.34 along a; 2.92, 1.38 and 1.38 along c. Over all directions they range from 1.15 to 2.92.", "Debye temperature: 139 K, from a mean speed of 1.51 km/s, which is over the single crystal's directions and weights the slowest waves most.", "Cahill's model gives 0.27 W/(m K) at 300 K for the conductivity that its lattice would have as a glass, which is roughly the least that it could have.", "Slack's formula gives 1.4 W/(m K) at 300 K, for 8 atoms in the primitive cell and a Grüneisen parameter of 1.56, which is only guessed from Poisson's ratio, 0.26. No scattering of phonons was calculated."]}, "run_times": {"this_calculation": ["r²SCAN relaxation in a fixed cell for the elastic constants, 2 runs (8 atoms, 4×4×4 k-mesh): 20 s (5 steps) and 22 s (7 steps) on 16 vCPUs.", "r²SCAN relaxation in a fixed cell for the elastic constants, 3 runs (8 atoms, 4×4×4 k-mesh): from 10 s (1 step) to 54 s (5 steps) on 4 vCPUs (Intel Xeon), summing to 1.9 min.", "Together these used 19 vCPU-minutes."]}}